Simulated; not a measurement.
{"formula": "Rb2BeMnS4", "space_group": "Fddd", "property": "band gap", "method": {"name": "HSE06, without phonons or spin–orbit coupling", "program": "dft", "known_error": "In our tests on 44 magnetic insulators of 3d metals, HSE06 missed the measured gap, mostly an edge of absorption, by 0.7 eV on average, and was usually too wide."}, "notes": ["Whether the gap is direct is judged in the zone of the magnetic cell, which is twice as large as the crystal's primitive cell and folds its bands.", "The remaining notes are on the crystal's structure and ground state.", "r²SCAN+rVV10 can choose the wrong magnetic order, or give one to a crystal that really has none."], "structure": {"origin_choice": 2, "cell": {"a": 5.614, "b": 12.581, "c": 23.128}, "sites": [["Rb", "16g", 0.125, 0.125, 0.3023], ["Be", "8a", 0.125, 0.125, 0.125], ["Mn", "8b", 0.125, 0.125, 0.625], ["S", "32h", 0.1142, 0.2844, 0.4246]], "relaxed_in": "r²SCAN+rVV10", "starting_structure": "a calculated one from the Alexandria database"}, "values": {"band_gap_eV": 1.47, "gap_type": "direct", "least_direct_gap_eV": 1.47}, "ground_state": {"method": "r²SCAN+rVV10", "program": "dft", "energy_above_hull_meV_per_atom": 68, "band_gap_eV": 0.72, "magnetic_order": "antiferromagnetic"}, "run_times": {"this_property": ["HSE06 single point with band energies (32 atoms, 12 k-points, bands at 9 k-points, spin-polarised): 1.9 min on 32 vCPUs (Intel Xeon)."]}}